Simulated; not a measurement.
{"formula": "BaZnGeSe4", "space_group": "Ama2", "property": "Pockels effect", "method": {"name": "r²SCAN perturbation theory for χ⁽²⁾, the Raman tensors and the Born charges, and r²SCAN+rVV10 finite displacements for the vibrations at Γ, in a clamped cell at 0 K and at low optical frequency", "program": "The DFT code, with our own scripts for combining those by Veithen, Gonze and Ghosez's formula", "known_error": "In our tests on ten bulk crystals with gaps over 1.5 eV in r²SCAN, a main entry was typically 16% from the measured one and 0.6 to 1.3 times it, but three or four times off against films of AlN and GaN, and other entries were rougher."}, "notes": ["r is in Voigt's notation, with x, y and z along a, b and c. Symmetry gives the entries that aren't listed, and all change sign in the inverted crystal.", "Each largest value is over all polarisations of the light and directions of the field. The field's sense, which isn't given, is the one that makes r positive, and its parts' signs follow that.", "A field E changes the refractive index n by −n³rE/2.", "The remaining notes are on the crystal's structure and ground state.", "The gap in r²SCAN+rVV10 is typically 20 to 30% too narrow, by our tests."], "values": {"largest_r_pm_per_V": 4.77, "largest_n3r_pm_per_V": 64.8, "largest_n3r_over_the_permittivity_along_the_field_pm_per_V": 7.32, "of_the_largest_r": {"light_polarised": "at θ = 54° from z and φ = 90° from x", "field": "at θ = 56° from z and φ = 90° from x", "electrons_part_pm_per_V": 4.02, "ions_part_pm_per_V": 0.74, "clamped_permittivity_along_the_field": 9.22, "vibrations_that_give_most": [{"frequency_cm-1": 209, "part_pm_per_V": 1.19, "kinetic_energy": "78% on Se and 18% on Zn"}, {"frequency_cm-1": 207, "part_pm_per_V": -1.03, "kinetic_energy": "58% on Se and 34% on Zn"}, {"frequency_cm-1": 90, "part_pm_per_V": -0.99, "kinetic_energy": "45% on Ba, 32% on Se and 21% on Ge"}]}, "of_the_largest_n3r_over_the_permittivity": {"light_polarised": "at θ = 44° from z and φ = 0° from x", "field": "at θ = 75° from z and φ = 0° from x", "refractive_index": 2.412, "r_pm_per_V": 4.37, "electrons_part_pm_per_V": 3.49, "ions_part_pm_per_V": 0.88, "clamped_permittivity_along_the_field": 8.37, "vibrations_that_give_most": [{"frequency_cm-1": 173, "part_pm_per_V": 1.11, "kinetic_energy": "58% on Se and 40% on Zn"}, {"frequency_cm-1": 91, "part_pm_per_V": -0.78, "kinetic_energy": "43% on Ba, 39% on Se and 18% on Ge"}]}, "r_pm_per_V": {"r42": 4.12, "r51": -4.05, "r23": 4.02, "r13": -3.93, "r33": 0.24}, "electrons_parts_pm_per_V": {"r42": 3.23, "r51": -3.13, "r23": 3.99, "r13": -3.86, "r33": 0.07}, "ions_parts_pm_per_V": {"r42": 0.89, "r51": -0.93, "r23": 0.03, "r13": -0.06, "r33": 0.18}, "refractive_indices_for_light_polarised": {"along a": 2.289, "along b": 2.291, "along c": 2.545}}, "structure": {"cell": {"a": 11.321, "b": 11.262, "c": 6.266}, "sites": [["Ba", "4a", 0, 0, 0], ["Zn", "4b", 0.25, 0.2455, 0.4927], ["Ge", "4b", 0.25, 0.2602, 0.9944], ["Se", "4b", 0.25, 0.0908, 0.7664], ["Se", "4b", 0.25, 0.4178, 0.7475], ["Se", "8c", 0.0867, 0.2548, 0.2306]], "relaxed_in": "r²SCAN+rVV10", "starting_structure": "a calculated one from the Open Quantum Materials Database"}, "ground_state": {"method": "r²SCAN+rVV10", "program": "dft", "energy_above_hull_meV_per_atom": 0, "magnetic_order": "none"}, "notes_on_the_results": {"notes": ["The electrons' response keeps r²SCAN's own gap, which is about 1.9 eV on its k-mesh, though a mesh can miss the band edges. The cell is clamped, as above its acoustic resonances, so the part that a piezoelectric strain adds is left out.", "The product n³r is largest for about the same light and field as r."]}, "run_times": {"this_property": ["r²SCAN DFPT Raman tensors and χ⁽²⁾ with their ground state (14 atoms, 32 k-points, 108-point k-mesh for the density and further k-points of its own for the field's response): 4.0 min on 16 vCPUs (AMD EPYC).", "r²SCAN+rVV10 finite-difference Γ-point phonons with their ground state (14 atoms, 48 k-points): 2.4 min on 16 vCPUs (AMD EPYC).", "r²SCAN DFPT permittivity and Born charges with their ground state (14 atoms, 48 k-points, further k-points of its own for the field's response): 41 s on 16 vCPUs (AMD EPYC).", "Together these used 1.9 vCPU-hours."]}}